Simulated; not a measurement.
{"formula": "Mg8PdCu2", "space_group": "C2/m", "property": "electric field gradients and quadrupole couplings", "method": {"name": "r²SCAN", "program": "dft", "known_error": "In our tests on 74 crystals, 83 quadrupole couplings of various elements lay typically 10% from the measured ones, and within 25% four times in five, though small ones can be far off."}, "notes": ["The gradients are for atoms at rest. Vzz is the tensor's principal value of largest size. A coupling is the size of eQVzz/h, for the isotope's tabulated quadrupole moment Q (Stone, IAEA, INDC(NDS)-0833, 2021). A site's number counts its element's sites in the structure's order."], "caution": "Some of these results are doubtful; see the notes after them.", "values": {"sites": {"Mg1": {"Vzz_1e21_V_per_m2": 1.89, "asymmetry": 0.31, "isotope": "25Mg", "quadrupole_coupling_size_MHz": 9.12, "highest_NQR_line_MHz": 2.69}, "Mg2": {"Vzz_1e21_V_per_m2": -0.43, "asymmetry": 0.51, "isotope": "25Mg", "quadrupole_coupling_size_MHz": 2.07, "highest_NQR_line_MHz": 0.593}, "Mg3": {"Vzz_1e21_V_per_m2": -0.53, "asymmetry": 0.53, "isotope": "25Mg", "quadrupole_coupling_size_MHz": 2.56, "highest_NQR_line_MHz": 0.733}, "Mg4": {"Vzz_1e21_V_per_m2": 0.85, "asymmetry": 0.51, "isotope": "25Mg", "quadrupole_coupling_size_MHz": 4.08, "highest_NQR_line_MHz": 1.17}, "Pd": {"Vzz_1e21_V_per_m2": null}, "Cu": {"Vzz_1e21_V_per_m2": 1.36, "asymmetry": 0.82, "Vzz_axis": "towards a neighbouring Mg", "isotope": "63Cu", "quadrupole_coupling_size_MHz": 7.26, "highest_NQR_line_MHz": 4.02}}}, "structure": {"cell": {"a": 15.043, "b": 4.517, "c": 6.494, "beta": 112.42}, "sites": [["Mg", "4i", 0.1027, 0, 0.4466], ["Mg", "4i", 0.1683, 0, 0.9385], ["Mg", "4i", 0.3138, 0, 0.7315], ["Mg", "4i", 0.4749, 0, 0.225], ["Pd", "2a", 0, 0, 0], ["Cu", "4i", 0.3174, 0, 0.3233]], "relaxed_in": "r²SCAN", "starting_structure": "a calculated one from the Alexandria database"}, "ground_state": {"method": "r²SCAN", "program": "dft", "energy_above_hull_meV_per_atom": 56, "magnetic_order": "none"}, "notes_on_the_results": {"notes": ["In 10²¹ V/m², Vzz comes out as −1.4 (asymmetry 0.07) at Pd. That isn't given as a value, since it changes much with the k-points.", "At Cu, a coarser mesh of k-points changes the gradient by 13%.", "By Löwdin's projections, Cu's d orbitals hold 9.87 electrons, and dxy + dx²−y² − (dxz + dyz)/2 − dz² is −0.01, with z along the axis of Vzz. These counts move charge from anions to cations, so they compare only between sites with like neighbours, and to about 0.03 electron. A positive imbalance makes Vzz more positive, but uneven p orbitals, which aren't counted, often outweigh it.", "At Mg1, Mg2, Mg3 and Mg4, a coarser mesh of k-points may change the gradient by up to a quarter, or by 0.04 × 10²¹ V/m² where it is small.", "Where the asymmetry is near 1, Vzz's sign and axis say little."]}, "run_times": {"this_property": ["r²SCAN single point with electric field gradients, 2 runs (11 atoms): 13 s (480 k-points) and 18 s (960 k-points) on 16 vCPUs (AMD EPYC).", "r²SCAN single point (11 atoms, 480 k-points): 18 s on 16 vCPUs (AMD EPYC).", "Together these used 13 vCPU-minutes."]}}